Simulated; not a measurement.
{"formula": "ZrSi2", "space_group": "Cmcm", "property": "relaxed structure and ground state", "method": {"name": "PBE0", "program": "dft", "in_general": "The crystal is relaxed with density functional theory in a plane-wave PAW code, using PBE0, a hybrid functional with a quarter of exact exchange, with spin. DFT starts from a learned potential's guess (PET-MAD or PET-OMat) where that lies near the starting structure, and from the starting structure too where the guess goes far. A few collinear magnetic orders are tried wherever a moment survives, and the relaxation keeps the starting symmetry unless such an order lowers it. All this is at 0 K, for perfectly ordered crystals, without zero-point energy, spin–orbit coupling, a Hubbard U or long-range dispersion forces. Here r²SCAN relaxes each crystal first and searches its magnetic orders. PBE0 then relaxes it again on a coarser k-mesh, and its energy is corrected to the usual mesh by the change that r²SCAN shows between the two. In HSE06, where we tested it, that leaves an error of about 2 meV per atom in an insulator, and up to 20 in a metal. Where both functionals give a crystal no moments and a gap of over 0.15 eV, and r²SCAN shows that the coarser mesh displaces its structure, that is corrected in the same way."}, "notes": ["PBE0 began from r²SCAN's result, and ran on a coarser k-mesh. Its energy is corrected to the usual mesh by the change that r²SCAN shows between the two, which in a metal leaves it uncertain by 5 to 20 meV per atom."], "values": {"volume_Å3_per_atom": 16.52, "density_g_per_cm3": 4.94, "formation_energy_eV_per_atom": -0.705, "band_gap_eV": 0.0, "magnetic_order": "none"}, "structure": {"cell": {"a": 3.684, "b": 14.754, "c": 3.647}, "sites": [["Zr", "4c", 0, 0.1059, 0.25], ["Si", "4c", 0, 0.4473, 0.25], ["Si", "4c", 0, 0.7495, 0.25]], "relaxed_in": "PBE0", "starting_structure": "a measured one from the Crystallography Open Database", "before_relaxation": {"space_group": "Cmcm", "cell": {"a": 3.706, "b": 14.735, "c": 3.672}, "sites": [["Zr", "4c", 0, 0.1054, 0.25], ["Si", "4c", 0, 0.4478, 0.25], ["Si", "4c", 0, 0.7504, 0.25]]}}, "measured": ["Measured at an unlisted temperature: a = 3.706 Å, b = 14.735 Å and c = 3.672 Å (Zatorska et al., Journal of Alloys and Compounds 346, 154, 2002; COD 1532424). The relaxed volume is 1.1% smaller. In the measured cell, the relaxed fractional coordinates put every atom within 0.02 Å of its measured place."], "notes_on_the_results": {"notes": ["Relaxed ZrSi₂: space group Cmcm, 6 atoms in the primitive cell, 16.52 Å³ per atom, 4.94 g/cm³", "Neighbours: Zr has 10 Si (4 at 2.71, 4 at 2.81 and 2 at 2.98 Å) and 6 Zr (2 at 3.62, 2 at 3.65 and 2 at 3.68 Å). Si1 has 2 Si at 2.40 Å (99° apart) and 6 Zr (4 at 2.71 and 2 at 2.98 Å). Si2 has 4 Si at 2.59 Å and 4 Zr at 2.81 Å.", "Formation energy: −0.705 eV per atom, from hcp Zr (space group P6_3/mmc) and Si (space group Fd-3m).", "Magnetism: no moments. No lower state with moments came from a search in r²SCAN.", "r²SCAN had relaxed the crystal to 16.75 Å³ per atom.", "Band gap (PBE0): none, so it is a metal."]}, "run_times": {"this_calculation": ["r²SCAN single point, 7 runs (6 atoms): from 5 s (320 k-points, light settings) to 20 s (896 k-points) on 4 vCPUs, summing to 89 s.", "r²SCAN relaxation (6 atoms, 384 k-points, 5 steps): 23 s on 4 vCPUs (Intel Xeon).", "r²SCAN relaxation (6 atoms, 896 k-points, 4 steps): 14 s on 16 vCPUs (Intel Xeon).", "PBE0 relaxation (6 atoms, 189 k-points, 6 steps): 2.6 min on 16 vCPUs (AMD EPYC).", "Together these used 53 vCPU-minutes."]}}